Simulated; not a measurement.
{"formula": "SrCd", "space_group": "Pm-3m", "property": "relaxed structure and formation energy", "method": {"name": "r²SCAN", "program": "dft", "known_error": "On alloys and other crystals with few anions or none in our tests, it missed measured formation enthalpies by 0.05 eV per atom and volumes by 1.5% on average. Its competing phases and elements may have used one too. Put on one zero, their energies agreed within 0.13 meV per atom in nine of ten, but about one magnetic run in fifty ended in another state."}, "notes": ["A learned potential took the relaxation's first steps, and DFT finished it. No distortion of lower symmetry was looked for, except any that an order of spins or orbitals brings, so the crystal may be unstable against one.", "The hull is built from a list of measured and predicted phases of these elements, in the same method. Most of those were relaxed by a learned potential and then loosely by DFT, which in a few left the potential's cell as it was.", "The states at the Fermi level are averaged over about 0.1 eV.", "The formation energy is relative to fcc Sr (ferromagnetic in r²SCAN, unlike the real metal; the moments lower it by about 8 meV per atom) and hcp Cd."], "caution": "Some of these results are doubtful; see the notes after them.", "structure": {"cell": {"a": 4.041}, "sites": [["Sr", "1a", 0, 0, 0], ["Cd", "1b", 0.5, 0.5, 0.5]], "relaxed_in": "r²SCAN", "before_relaxation": {"source": "a measured one from the Crystallography Open Database", "space_group": "Pm-3m", "cell": {"a": 4.003}, "sites": [["Sr", "1a", 0, 0, 0], ["Cd", "1b", 0.5, 0.5, 0.5]]}}, "values": {"formation_energy_eV_per_atom": -0.34, "energy_above_hull_meV_per_atom": 0, "cohesive_energy_eV_per_atom": 1.77, "band_gap_eV": 0.0, "states_at_fermi_level_per_eV_per_atom": 0.69, "unenhanced_sommerfeld_coefficient_mJ_per_K2_per_mol_of_atoms": 1.62, "density_g_per_cm3": 5.03, "volume_Å3_per_atom": 33.0, "magnetic_order": "none", "dimensions_of_bonding": 3, "is_polar": false, "nearest_neighbours_Å": {"Sr–Cd": 3.5}, "neighbours": {"Sr": "8 Cd at 3.50 Å and 6 Sr at 4.04 Å", "Cd": "8 Sr at 3.50 Å [cube]"}, "lowest_mixture_of_other_formulas": [{"formula": "Sr5Cd4", "space_group": "I4/mmm", "share_of_atoms": 0.75, "formation_energy_eV_per_atom": -0.307, "structure_is_from": "our own calculations"}, {"formula": "SrCd2", "space_group": "Imma", "share_of_atoms": 0.25, "formation_energy_eV_per_atom": -0.38, "structure_is_from": "the Materials Project"}], "energy_above_that_mixture_meV_per_atom": -15}, "measured": ["Measured at an unlisted temperature: a = 4.003 Å (Ferro, Acta Crystallographica 7, 781, 1954; COD 2310286). The relaxed volume is 2.9% larger.", "Measured: volume 32.07 Å³/atom (diffraction)."], "notes_on_the_results": {"notes": ["Learned potentials relaxed some other structures of this formula and put them higher, and DFT didn't calculate them, so one may still be lower. The nearest is in space group Pnma, and is estimated to lie about 20 meV per atom higher.", "The relaxed crystal is itself among the listed phases, one from the Materials Project, and the Materials Project or the COD lists a sample in its space group.", "No lower state came from starting with parallel or opposed spins. The first, coarse run had moments, which died in the relaxation."]}, "run_times": {"relaxation_and_ground_state": ["r²SCAN single point, 8 runs: from 4 s (2 atoms, 864 k-points, light settings) to 8 s (4 atoms, 432 k-points, spin-polarised, light settings) on 4 vCPUs (AMD EPYC), summing to 48 s.", "r²SCAN relaxation, 3 runs (2 atoms): from 9 s to 11 s (both of those: 1,372 k-points, spin-polarised, 4 steps) on 4 vCPUs (AMD EPYC), summing to 30 s.", "r²SCAN single point with band energies (2 atoms, 686 k-points, bands at 140 k-points): 6 s on 4 vCPUs (AMD EPYC).", "Together these used 5.6 vCPU-minutes."]}}